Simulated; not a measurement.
{"formula": "SiC", "space_group": "R3m", "property": "core-level shift in X-ray photoemission", "of": {"line": "Si 2p", "reference": "silicon, in space group 227"}, "method": {"name": "r²SCAN without spin–orbit coupling, with a core electron taken out of one atom in a supercell of 160 atoms, and the valence electrons relaxed (ΔSCF). Our own script subtracts the reference crystal's result", "program": "VASP 6.6.1, with our DFT code and pydefect 0.10.1 for a charged supercell's images", "known_error": "In our tests on 31 lines of mostly covalent crystals with a gap and no oxygen or halogen, it missed the measured shifts by 0.3 eV on average, usually too high, and by about 0.9 in diamond, AlN and ZnS, while in ionic oxides most shifts were about 1 eV too high."}, "notes": ["The hole leaves the supercell charged. The screening part includes a correction of +0.26 eV for its periodic images, with the electrons' permittivity of 6.5 to 6.8 that our DFT code gives in r²SCAN.", "Counted from the valence band's top, as the known error's measurements of such crystals are too, a shift tells as much of that top as of the atom's charge. Counted from the Fermi level, as most spectra are, the line would lie higher by up to that top's real distance from the conduction band. The top is r²SCAN's, whose error differs between kinds of state, so a small shift between two crystals with unlike tops may be the functional's.", "The reference is counted from its valence band's top, so the shift is higher than it would be from its Fermi level, by up to its gap. The reference's hole is corrected for its periodic images, and that is subtracted with it.", "The sites of Si are numbered as the structure lists them, and a value without a site is the mean over its atoms.", "A positive shift is a higher binding energy than the reference's. The initial-state part is from the level's depth in the ground state, and the screening part is positive where the hole is screened less well than in the reference. Satellites, vibrations and surfaces are left out.", "The level's depth is from the crystal's own cell, and the screening part from two runs of the supercell with the same settings, with the hole and without. There the hole's atom is a species of its own, and the others may have softer PAW files.", "The reference was calculated at its measured structure.", "The remaining notes are on the crystal's structure and ground state.", "The gap in r²SCAN is typically 20 to 30% too narrow, by our tests."], "values": {"binding_energy_from_the_valence_band_top_eV": 99.11, "binding_energy_shift_eV": 0.32, "initial_state_part_eV": -0.48, "screening_part_eV": 0.8, "binding_energy_from_the_valence_band_top_by_site_eV": {"Si1": 99.09, "Si2": 99.1, "Si3": 99.07, "Si4": 99.12, "Si5": 99.14}, "binding_energy_shift_by_site_eV": {"Si1": 0.3, "Si2": 0.31, "Si3": 0.28, "Si4": 0.33, "Si5": 0.35}, "initial_state_part_by_site_eV": {"Si1": -0.5, "Si2": -0.49, "Si3": -0.52, "Si4": -0.47, "Si5": -0.44}, "screening_part_by_site_eV": {"Si1": 0.8, "Si2": 0.8, "Si3": 0.8, "Si4": 0.8, "Si5": 0.8}, "counted_from": "the valence band's top", "reference_counted_from": "the valence band's top"}, "structure": {"cell": {"a": 3.078, "c": 37.775}, "sites": [["Si", "3a", 0, 0, 0], ["Si", "3a", 0, 0, 0.1334], ["Si", "3a", 0, 0, 0.2668], ["Si", "3a", 0, 0, 0.5334], ["Si", "3a", 0, 0, 0.7334], ["C", "3a", 0, 0, 0.05], ["C", "3a", 0, 0, 0.1833], ["C", "3a", 0, 0, 0.3167], ["C", "3a", 0, 0, 0.5835], ["C", "3a", 0, 0, 0.7835]], "relaxed_in": "r²SCAN", "starting_structure": "a calculated one from the Materials Project"}, "ground_state": {"method": "r²SCAN", "program": "our DFT code", "energy_above_hull_meV_per_atom": 0, "magnetic_order": "none"}, "run_times": {"this_property": ["Our DFT code, r²SCAN DFPT permittivity and Born charges with their ground state (10 atoms, 200 k-points, further k-points of its own for the field's response): 6 s on 16 vCPUs (AMD EPYC).", "Our DFT code, r²SCAN DFPT permittivity and Born charges with their ground state (2 atoms, 9×9×9 k-mesh, further k-points of its own for the field's response): 3 s on 4 vCPUs (AMD EPYC).", "pydefect, image-charge correction, 2 runs: 1 to 2 s each on 4 vCPUs (AMD EPYC).", "Its runs, timed or not, include those on its reference."]}}